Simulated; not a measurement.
{"fragment": "HI", "formula": "HI", "covered_by": "I*, 7 in the cell, or 6.7 a nm²", "face": "δ-Ni₂Si(100)", "about": "Part of a network of reactions for the thermal atomic layer deposition of Ni2Si on itself. The slab was cut from the crystal at rev-vdW-DF2's lattice (a = 5.016, b = 3.715, c = 7.040 Å), and is 6.9 Å thick, with its lowest 44% of atoms held and Ni outermost. In rev-vdW-DF2 it had the lowest surface energy, by only 1 to 3%, of 57 endings of 9 low-index faces that aren't polar, each in its smallest cell, at chemical potentials midway between those of the film's equilibria with its two neighbouring solids. In rev-vdW-DF2's tests of this slab with Cl, CO and an adatom, a finer k-mesh than the energies' moved an energy of adsorption by up to 0.007 eV (0.5%), a wider cell (where the site was the same) by 0.009 eV (0.7%), and more held layers by 0.07 eV (5.0%), where the percentages are of those energies' mean size. The film is taken to be this form of the crystal, though it may grow in another, or be amorphous.", "method": "Plane-wave PAW DFT in our DFT code. rev-vdW-DF2 made the structures and vibrations, from starts that learned potentials proposed, and r²SCAN+rVV10, optB88-vdW and RPBE are single points on those structures. optB88-vdW is close kin to rev-vdW-DF2, so their agreement shows little. RPBE has no dispersion, so it binds large fragments too weakly, to the slab and to each other. A star marks what is adsorbed. Energies are electronic, with no zero-point energy unless they say so. PET-MAD ran with D3 dispersion. The slab is Ni48Si24, with its lowest 32 atoms held, in a cell of 1.05 nm² by 22.5 Å, with a dipole correction. Its k-mesh is 2×2 shifted for structures and 3×3 for energies, which are extrapolated from a Gaussian smearing of 0.2 eV. Each energy had a search for lower electronic states. rev-vdW-DF2's also tested for a magnet, and the other methods have spin only where it found one. In a bond or a structure the slab's atoms are marked (s) and the layer's (l), and z is from the slab's highest atom under the layer alone. Atoms count as bonded within 1.22 times the sum of their covalent radii plus 0.1 Å, and hollows of different stacking aren't told apart. Wavenumbers are with the slab held still, so by the reduced mass the stretch of a bond to one of its atoms is too low, by up to about half where that atom is much the lighter. The layer is held still too, so the stretch of a heavy atom's bond to one of its light atoms can be several times too low. The layer's copies are spectators, and whatever the equation names is added to them. Every structure has that same count, which stay whole on the slab but are arranged anew, and its energy is taken against the layer alone, as its own search arranged it, which needn't be the lowest way. What is added can squeeze the spectators into the rest of a small cell, which can cost more than on a wide face at this coverage. Only a metal atom that is added, bare or in a complex, may bond to spectators, and not if one of its ligands is their like. Any other bond to one counts as another species, and so as another step. Whether such a layer would form, or last at a process's temperature, isn't tested here.", "the_layer_alone_in_rev-vdW-DF2": {"copies_by_their_bonds": {"I to 1 Ni and 1 Si": 3, "I to 2 Ni": 2, "I to 2 Ni and 1 Si": 2}}, "known_errors": ["Against 9 binding energies of H, O and small molecules on Ru, Rh and Ir, derived from measurements, the mean absolute error was 0.33 eV (29% of the mean size) in rev-vdW-DF2, 0.49 (43%) in r²SCAN+rVV10, 0.33 (29%) in optB88-vdW and 0.29 (25%) in RPBE. In rev-vdW-DF2, all of them were too strong. RPBE's error is mostly that of NH₃ and two alkanes, which it binds too weakly or not at all. In rev-vdW-DF2, 7 differences between them of over 0.2 eV (0.61 on average) were 25% off, and 100% had the right sign. So rev-vdW-DF2 missed our pass mark (0.2 eV and 25%, with differences under 50% off and 85% right in sign). Trends between faces are barely tested. No measured case had a halogen, a precursor or a large ligand, or was on Mo or a compound.", "That check is of clean faces. Among spectators only two values were checked, water's binding among O on Ru and CO's barrier to burning among O on Rh (with 0.44 of a layer, against the measured 0.5), and the mean absolute error was 0.18 eV (20% of the mean size) in rev-vdW-DF2, 0.33 (37%) in r²SCAN+rVV10, 0.18 (21%) in optB88-vdW and 0.27 (30%) in RPBE. These are too few for a pass.", "A lower arrangement may exist. A fragment that is no step's reactant has seldom had such a start.", "Of 161 random states and tops on covered faces, a search twice as long from another seed found one lower by over 0.1 eV for 29 (18%), by 1.12 eV at most, and only a higher one for 25. It found one for 1 of the 2 that had none.", "In 14 random cases with no spin in the narrower cells, VASP's r²SCAN+rVV10 gave the saddles' heights over their two ends within 0.008 eV of this program's on average (1.0% of their mean size), and 0.04 eV at worst."], "search": "The learned potential PET-MAD relaxed 64 starts, and then 32 changes to the lowest. Some were set aside, as it bonded to a spectator (35 starts); it broke up (4 starts). Another learned potential relaxed the lowest again. DFT relaxed 3 of the proposed structures.", "reaction": "HI(g) → HI*", "its_energy_eV": {"covered": {"rev-vdW-DF2": -0.58, "r²SCAN+rVV10": -0.44, "optB88-vdW": -0.7, "RPBE": 0.28, "range": "0.98 eV, 196% of their mean size (0.26 eV without RPBE)", "signs": "differ, but only by RPBE's"}, "clean": {"rev-vdW-DF2": -0.76, "r²SCAN+rVV10": -0.87, "optB88-vdW": -0.77, "RPBE": -0.33}}, "rise_from_the_clean_face_eV": {"rev-vdW-DF2": 0.18, "r²SCAN+rVV10": 0.44, "optB88-vdW": 0.07, "RPBE": 0.61, "range": "0.54 eV, 166% of their mean size (0.37 eV without RPBE)", "signs": "agree"}, "in_rev-vdW-DF2": {"bonded": "I to 1 Ni", "bonded_on_the_clean_face": "I to 1 Ni", "bonds_to_the_slab_Å": {"I1–Ni(s)": [2.56]}, "own_bonds_Å": {"I1–H2": 1.71}, "bader_charge_e": 0.1, "bader_charges_e": {"I1": 0.1, "H2": -0.0}, "work_function_eV": {"the_layer_alone": 4.99, "with_it": 5.0}, "wavenumbers_cm-1": "60 69 96 373 560 1537", "to_the_nearest_spectators_Å": ["H2–I(l) 2.33", "I1–I(l) 3.81", "I1–I(l) 3.81"], "structure_Å": "I1 0.00 0.00 2.01; H2 0.35 1.67 2.05; Ni(s) -0.18 -0.19 -0.54; I(l) 1.11 3.85 1.77; I(l) 2.79 -2.59 1.91; I(l) -2.73 2.66 1.91"}, "run_times": ["a search for a fragment's layers with the learned potential PET-MAD (82 atoms): 1,012 s on 16 vCPUs (AMD EPYC).", "anneals by molecular dynamics, and relaxations with a learned potential, and not DFT (79 atoms): 120 s on one shared H100.", "relaxations with a learned potential, and not DFT, 2 runs (79 to 81 atoms): 1 s each on one shared H100.", "rev-vdW-DF2 relaxation of a slab in our DFT code, 8 runs (79 to 81 atoms): 64 to 288 s each on 16 vCPUs (AMD EPYC, Intel Xeon).", "rev-vdW-DF2 single point on a slab in our DFT code, with a search for lower electronic states, 3 runs (79 to 81 atoms): 24 to 404 s each on 16 vCPUs (AMD EPYC).", "a search for a fragment's poses with the learned potential PET-MAD (74 atoms): 146 s on 16 vCPUs (AMD EPYC).", "a search for a fragment's poses among spectators with the learned potential PET-MAD (81 atoms): 271 s on 16 vCPUs (Intel Xeon).", "r²SCAN+rVV10 single point on a slab in our DFT code, with a search for lower electronic states, 2 runs (79 to 81 atoms): 149 to 202 s each on 16 vCPUs (AMD EPYC).", "optB88-vdW single point on a slab in our DFT code, with a search for lower electronic states, 2 runs (79 to 81 atoms): 43 to 97 s each on 16 vCPUs (AMD EPYC).", "RPBE single point on a slab in our DFT code, with a search for lower electronic states, 2 runs (79 to 81 atoms): 68 to 83 s each on 16 vCPUs (AMD EPYC, Intel Xeon).", "rev-vdW-DF2 force constants of an adsorbate by finite differences in our DFT code (81 atoms): 449 s on 16 vCPUs (Intel Xeon)."]}